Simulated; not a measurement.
{"formula": "Li2O2", "space_group": "Pnma", "property": "electronic permittivity and Born charges", "method": {"name": "HSE06 perturbation theory, with the ions held, on the structure from r²SCAN", "program": "dft", "known_error": "In our tests of HSE06 on 19 crystals without moments, the electronic permittivity was typically 2% from the measured one, and at worst 35% too low."}, "notes": ["The indices and the reflectance, at normal incidence, hold well below the gap and above the vibrations, and the polarisability is by Clausius and Mossotti's relation. A single permittivity is a mean over directions, and the single index and the reflectance follow from the mean electronic permittivity. The principal indices are listed lowest first, and the birefringence is their spread.", "Tensors have x along a and y in the plane of a and b, and a Born tensor is that of the atom at its site's listed position, with a row for each direction of the field. An element's sites are numbered in the structure's order.", "The structure's stability wasn't tested in HSE06.", "The remaining notes are on the crystal's structure and ground state.", "The gap in r²SCAN is typically 20 to 30% too narrow, by our tests."], "caution": "The crystal's structure or ground state is in some doubt; see the notes after the results.", "values": {"electronic_permittivity": 2.69, "refractive_index": 1.64, "principal_refractive_indices": [1.532, 1.533, 1.835], "birefringence": 0.303, "reflectance_below_the_gap": 0.059, "electronic_polarisability_Å3_per_formula_unit": 2.77, "electronic_permittivity_tensor": [[2.35, 0, 0], [0, 3.37, 0], [0, 0, 2.35]], "born_charges_e": [{"site": "Li1", "mean": 1.09, "tensor": [[1.06, 0, -0.02], [0, 1.13, 0], [-0.02, 0, 1.07]]}, {"site": "Li2", "mean": 1.01, "tensor": [[1.07, 0, 0.01], [0, 0.91, 0], [0.01, 0, 1.06]]}, {"site": "O", "mean": -1.05, "tensor": [[-1.07, 0, 0.02], [-0.01, -1.02, 0.08], [-0.01, 0.01, -1.07]]}]}, "structure": {"cell": {"a": 5.306, "b": 3.955, "c": 6.134}, "sites": [["Li", "4c", 0.0693, 0.25, 0.1373], ["Li", "4c", 0.0981, 0.25, 0.6104], ["O", "8d", 0.2489, 0.5588, 0.3765]], "relaxed_in": "r²SCAN", "starting_structure": "a calculated one from the Alexandria database"}, "ground_state": {"method": "r²SCAN", "program": "dft", "energy_above_hull_meV_per_atom": 15, "magnetic_order": "none"}, "notes_on_the_results": {"notes": ["The remaining notes are on the crystal's structure and ground state.", "The crystal lies 15 meV per atom above another structure of this formula, one from the Materials Project in space group P6_3/mmc."]}, "run_times": {"this_property": ["HSE06 single point (16 atoms, 24 k-points): 10 s on 16 vCPUs (Intel Xeon).", "HSE06 DFPT permittivity and Born charges with their ground state (16 atoms, 24 k-points, further k-points of its own for the field's response): 40 s on 16 vCPUs (AMD EPYC).", "Together these used 13 vCPU-minutes."]}}